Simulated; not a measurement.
{"formula": "CaMg3GeN4", "space_group": "Cm", "property": "point defect", "of": {"defect": "C on N's site", "site": ["N", "2a", 0.1395, 0, 0.5378]}, "method": {"name": "r²SCAN supercell at one k-point, searched from several starting structures in PBEsol, corrected for its size, and set against HSE06's band edges", "program": "VASP 6.6.1, with our DFT code for the band edges and the permittivity, our DFT code for the search for higher spins, and pydefect 0.10.1 for the correction", "known_error": "Twenty-four acceptors' levels were 0.26 eV from measured ones on average, and mostly too deep; formation energies were 0.5 eV off for Schottky and Frenkel pairs, nearly all in halides, and a like calculation of neutral oxygen vacancies was 0.8 eV off."}, "notes": ["The remaining notes are on the crystal's structure and ground state.", "The gap in r²SCAN is typically 20 to 30% too narrow, by our tests."], "caution": "Some of these results are doubtful; see the notes after them.", "structure": {"cell": {"a": 11.378, "b": 3.296, "c": 8.249, "beta": 131.99}, "sites": [["Ca", "2a", 0, 0, 0], ["Mg", "2a", 0.1413, 0, 0.7886], ["Mg", "2a", 0.3381, 0, 0.5367], ["Mg", "2a", 0.7895, 0, 0.152], ["Ge", "2a", 0.5856, 0, 0.3785], ["N", "2a", 0.1395, 0, 0.5378], ["N", "2a", 0.3815, 0, 0.1127], ["N", "2a", 0.5566, 0, 0.8377], ["N", "2a", 0.7257, 0, 0.333]], "relaxed_in": "r²SCAN", "starting_structure": "a calculated one, made by putting other elements into a structure from the Materials Project or the Crystallography Open Database and relaxing it with the learned potential PET-OMat"}, "values": {"host_band_gap_eV": 2.32, "stable_charges": null, "transition_levels": [{"charges": "+1/0", "above_valence_band_eV": null, "below_conduction_band_eV": null}, {"charges": "0/-1", "above_valence_band_eV": 1.05, "below_conduction_band_eV": 1.27}], "formation_energy_with_fermi_level_at_valence_band_top_eV": {"+1": null, "0": 4.33, "-1": 5.38}, "formation_energy_with_fermi_level_in_mid_gap_eV": 4.22, "growth_for_these_energies": {"chemical_potentials_from_elements_at_0_K_eV": {"C": -1.66, "N": -0.42}, "in_equilibrium_with": ["the phases into which the crystal would decompose, in its place", "solid Mg₃N₂ from the Materials Project", "solid Ca₄GeN₄ from the Materials Project", "solid MgGeN₂ from the Materials Project", "solid CaCN₂ from the Materials Project", "solid Ca₃GeN₃ from OQMD"]}, "unpaired_electrons": {"+1": null, "0": 1, "-1": 0}, "capture_of_a_carrier": {"charge_before": 0, "captures": "electron", "zero_phonon_line_eV": 1.27, "relaxation_energy_eV": 0.65, "mean_phonon_energy_meV": 62, "huang_rhys_factor": 10.6, "classical_barrier_to_nonradiative_capture_eV": 0.15, "emission_peak_if_radiative_eV": 0.62, "emission_width_at_300_K_eV": 0.52}}, "ground_state": {"method": "r²SCAN", "program": "our DFT code", "energy_above_hull_meV_per_atom": 47, "magnetic_order": "none"}, "notes_on_the_results": {"notes": ["Charges from +1 to −1 were calculated, in a supercell of 72 atoms whose images lie 10.6 Å apart. There, at one mean-value k-point, away from Γ, VASP relaxed ten defect structures with PBEsol, and then, with r²SCAN, the best at each charge that the defect held. A relaxation stops, often at its first step in the second functional, once it is predicted to gain under 4 meV more in the first or 8 meV in the second, and that gain is counted. One that runs out of steps may have up to 50 meV left. The size correction (after Kumagai and Oba) uses a static permittivity of 10.5 to 15.8 by axis. Of three sites it is on the one that is lowest at a charge of −1, by 0.87 and 1.08 eV in PBEsol. Its other charges were started only there, and on another site its levels may differ. Of the four sites that N has, only three were calculated.", "Aligned by the mean electrostatic potential, HSE06's valence-band top lies 0.59 eV below r²SCAN's, and its conduction-band bottom 0.12 eV above r²SCAN's, whose gap is 1.62 eV with the supercell's settings. Unless it is said below, a deep level stays put while those edges move, so its depth changes by that edge's shift.", "At a charge of −1, it has 2 Ge at 1.94 Å and 2 Mg at 2.08 to 2.29 Å, where N had 2 Ge at 1.93 Å and 2 Mg at 2.06 to 2.27 Å. At a charge of 0, with one unpaired electron and 55% of the atoms' spin on one C, it has 2 Ge at 1.98 Å and 2 Mg at 2.12 to 2.43 Å, where N had 2 Ge at 1.93 Å and 2 Mg at 2.06 to 2.27 Å. At a charge of +1, it has 2 Ge at 1.96 Å and 2 Mg at 2.10 to 2.38 Å, where N had 2 Ge at 1.93 Å and 2 Mg at 2.06 to 2.27 Å.", "By these energies the crystal can't form from N₂ at 1000 K and 1 bar (−1.03 eV for N), so, of the growths that its competing phases allow, the one that needs the least of that gas is taken, whether or not it is the best. These energies put the crystal 23 meV per atom above its competing phases of other formulas, which is within the functional's error, so it is taken as level with them, which narrows the chemical potentials' range or fixes them.", "Where a closed shell's last filled and first empty orbitals lay close in energy and were at least partly localised, our DFT code relaxed it in r²SCAN both without spin and as a triplet. For the charge of +1, where they lay 0.01 eV apart, the triplet puts a hole into the valence band, and so isn't counted as a state of the defect; its total energy is 0.42 eV lower than the closed shell's. With the true, wider gap the defect might hold such a triplet, so the spin at +1 is unsure in r²SCAN. No state with opposed spins and no net moment was sought.", "For the charge of +1 the higher spin is passed over only for how its spread carriers are counted. With the true, wider gap the defect might hold them otherwise than in r²SCAN, and that spin might then be the lower. So the energy at a charge of +1 turns on that, and isn't settled. That leaves the list of stable charges and the level (+1/0) unsettled.", "At a charge of 0 the defect can capture an electron from the conduction-band bottom, which frees 1.27 eV. The atoms then move, by 1.4 amu^½ Å in mass-weighted distance, and give 0.65 eV to phonons, so the emission peaks at 0.62 eV. Of that relaxation, 0.26 eV is the correction for the cell's size, mostly for the ions' polarisation beyond it. The motion and its forces are only those within the cell. By the forces that set off that motion, the phonons' mean energy is 62 meV, and so the Huang–Rhys factor is 11. That makes the band 0.47 eV wide at half its height in the cold, and 0.52 eV at 300 K. The two states' parabolas cross 0.15 eV up, which is the classical barrier to capture without light. Any error in HSE06's gap passes into these energies. Stiff modes rule the phonons' mean energy, so the Huang–Rhys factor is a lower bound. In our tests in GaN, this method's emission peaks were 0.15 to 0.9 eV too low.", "This method gives each carrier all of its band edge's move from r²SCAN to HSE06, or none of it, though a carrier may really take a part. Carriers that several atoms near the defect share are given none, which may leave the calculated state too low at a charge of +1 and 0. So the energy at a charge of +1 turns on that, and isn't settled. That leaves the same results unsettled.", "By this method, the last hole at a charge of +1 is bound hardly more deeply, if at all, than one that traps itself in the perfect crystal, which gains perhaps 0.24 eV with its self-interaction avoided. So it may belong or pass to the host, and that charge may not be stable. Only the nearest neighbours are listed, so longer bonds may be left out.", "With two or more holes, this defect may have a lower structure than the search found, since the atoms around it can then bond or move in more ways than were tried. So the values that this is likeliest to change aren't given, and the others are for the structures that were found.", "The remaining notes are on the crystal's structure and ground state.", "The crystal lies 47 meV per atom above another structure of this formula, one built by analogy with a form of CaMg₃SiN₄, in space group I4_1/a."]}, "run_times": {"this_property": ["Our DFT code, r²SCAN single point (9 atoms, 81 k-points): 13 s on 4 vCPUs (Intel Xeon).", "Our DFT code, HSE06 single point with band energies (9 atoms, 81 k-points, bands at 2 k-points): 62 s on 16 vCPUs (Intel Xeon).", "Our DFT code, r²SCAN single point with band energies (9 atoms, 192 k-points, bands at 4 k-points): 18 s on 4 vCPUs (Intel Xeon).", "Our DFT code, r²SCAN DFPT Γ-point phonons, permittivity and Born charges with their ground state (9 atoms, 144 k-points, further k-points of its own for the field's response): 4.3 min on 4 vCPUs (Intel Xeon Platinum 8259CL).", "pydefect, finite-size charge corrections, 13 runs: 2 to 3 s each on 4 vCPUs (Intel Xeon), summing to 28 s.", "Our DFT code, r²SCAN relaxation of a supercell's atoms, to compare its spins, 2 runs (72 atoms, 1 k-point): 3.1 min (spin-polarised, 4 steps) and 3.2 min (2 steps) on 4 vCPUs (Intel Xeon).", "Its runs, timed or not, include those on the perfect crystal, and any on an element, but not those behind its hull of competing phases."]}}